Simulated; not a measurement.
{"material": "amorphous P₀.₅Si₀.₅O₁.₃₇N₀.₅₉ on GaN", "family": "amorphous insulators on GaN and silicon carbide", "design": {"channel": "GaN", "host": "P", "guest": "Si", "share": 0.5, "nitrogen": 0.3}, "what": "one periodic stack of amorphous P₀.₅Si₀.₅O₁.₃₇N₀.₅₉ and GaN(0001), with two interfaces", "formula": "Ga120H18N147O63P21Si21", "method": "Quenched from the melt with the learned potential PET-MAD, and partly relaxed in r²SCAN with the channel's inner planes held. The barriers use this stack's line-up, HSE06 edges for the channel, and dielectric-dependent PBE0 edges for the vibrating glass. The channel is two mirrored halves, whose backs are capped with hydrogen and face each other across a gap.", "check_against_measurements": {"summary": "Barriers for holes were compared with 18 photoemission values from three groups, mostly of simple oxides on GaN. A change of insulator within one group's values was 0.63 eV off, against 1.03 eV for predicting no change, but among the metal oxides alone it was hardly better than predicting no change. Barriers for electrons failed the same check (1.6 eV off, no better than no change), and oxynitrides, the interface's own dipole and the other properties are unchecked.", "properties": {"barrier for holes": {"bar": "missed, with an error in a change of 0.63 eV, where 0.5 was allowed and predicting no change gives 1.03", "least_change_taken_as_resolved": "0.65 eV"}}, "failed": {"barrier for electrons": "an error in a change of 1.63 eV, against a bar of 0.50 and 1.60 for predicting no change"}}, "known_limit": "Against 12 measured cases on GaN and SiC, ten of this method's conduction edges were within about 0.8 eV, as often high as low. MgO's was about 3 eV too low, and that of an oxide of Al and Ti 1.5 eV too high. So a change in the barrier for electrons between insulators was no better than predicting none.", "caveats": ["By our own rule, a cell is partly crystallised if its cations' strongest Bragg peak is over half a perfect crystal's. Glassy ones have 0.15 to 0.4 of it, and some lie between.", "The hybrid's gaps of these glasses can miss those of real films by about 2 eV either way. Silica's is 9.9 eV against a measured 8.9 (Afanas'ev and Stesmans, 2000), and MgO's barriers on GaN are 2.3 eV for holes and 0.1 for electrons, against a measured 1.2 and 2.8 (Supardan and colleagues, 2019)."], "against_photoemission": "This very pair wasn't compared. In the check's SiO₂ on GaN, the barrier for holes is within 0.1 eV of the median of 2 series of measurements (whose values span 1.2 eV). Nitrogen moves the valence edge, and this design may miss by another amount.", "quench_ps": 13.8, "partly_crystallised": false, "strongest_bragg_peak_of_the_cations": 0.197, "barriers_ev": {"electrons": null, "holes": null}, "r2scan_gap_at_one_k_point_ev": 0.093, "largest_force_left_ev_angstrom": 0.111, "structure_from_learned_potential": {"lattice_angstrom": [[9.567, 5.524, 0.0], [-9.567, 5.524, 0.0], [0.0, 0.0, 48.972]], "sites_fractional": [["Ga", 0.997, 0.4909, 0.573], ["Ga", 0.1665, 0.83, 0.5675], ["Ga", 0.0022, 0.9975, 0.571], ["Ga", 0.175, 0.3489, 0.577], ["Ga", 0.3386, 0.6735, 0.5714], ["Ga", 0.3391, 0.1619, 0.5731], ["Ga", 0.5031, 0.5027, 0.5691], ["Ga", 0.6692, 0.8326, 0.5699], ["Ga", 0.4993, 0.0066, 0.5712], ["Ga", 0.6649, 0.3413, 0.5736], ["Ga", 0.8383, 0.6656, 0.5714], ["Ga", 0.8421, 0.161, 0.5808], ["N", 0.1646, 0.6589, 0.5595], ["N", 0.3343, 0.9974, 0.5572], ["N", 0.1739, 0.1739, 0.5633], ["N", 0.3363, 0.504, 0.5588], ["N", 0.5045, 0.8432, 0.5587], ["N", 0.4974, 0.3317, 0.5585], ["N", 0.672, 0.666, 0.5584], ["N", 0.8376, 0.0032, 0.5598], ["N", 0.6742, 0.1724, 0.5649], ["N", 0.8359, 0.4971, 0.5592], ["N", 0.0007, 0.8328, 0.5565], ["N", 0.0006, 0.3233, 0.5613], ["Ga", 0.1657, 0.664, 0.5195], ["Ga", 0.3339, 0.0004, 0.5183], ["Ga", 0.1685, 0.1692, 0.5213], ["Ga", 0.3323, 0.4993, 0.5195], ["Ga", 0.5002, 0.8346, 0.5192], ["Ga", 0.4997, 0.3326, 0.5193], ["Ga", 0.668, 0.6667, 0.519], ["Ga", 0.8345, 0.0021, 0.5202], ["Ga", 0.6698, 0.1683, 0.5214], ["Ga", 0.8342, 0.4998, 0.5198], ["Ga", 0.9991, 0.8333, 0.5182], ["Ga", 0.9999, 0.3302, 0.5213], ["N", 0.0, 0.5, 0.5068], ["N", 0.1667, 0.8333, 0.5068], ["N", 0.0, 0.0, 0.5068], ["N", 0.1667, 0.3333, 0.5068], ["N", 0.3333, 0.6667, 0.5068], ["N", 0.3333, 0.1667, 0.5068], ["N", 0.5, 0.5, 0.5068], ["N", 0.6667, 0.8333, 0.5068], ["N", 0.5, 0.0, 0.5068], ["N", 0.6667, 0.3333, 0.5068], ["N", 0.8333, 0.6667, 0.5068], ["N", 0.8333, 0.1667, 0.5068], ["Ga", 0.0, 0.5, 0.4669], ["Ga", 0.1667, 0.8333, 0.4669], ["Ga", 0.0, 0.0, 0.4669], ["Ga", 0.1667, 0.3333, 0.4669], ["Ga", 0.3333, 0.6667, 0.4669], ["Ga", 0.3333, 0.1667, 0.4669], ["Ga", 0.5, 0.5, 0.4669], ["Ga", 0.6667, 0.8333, 0.4669], ["Ga", 0.5, 0.0, 0.4669], ["Ga", 0.6667, 0.3333, 0.4669], ["Ga", 0.8333, 0.6667, 0.4669], ["Ga", 0.8333, 0.1667, 0.4669], ["N", 0.1667, 0.6667, 0.4538], ["N", 0.3333, 1.0, 0.4538], ["N", 0.1667, 0.1667, 0.4538], ["N", 0.3333, 0.5, 0.4538], ["N", 0.5, 0.8333, 0.4538], ["N", 0.5, 0.3333, 0.4538], ["N", 0.6667, 0.6667, 0.4538], ["N", 0.8333, 1.0, 0.4538], ["N", 0.6667, 0.1667, 0.4538], ["N", 0.8333, 0.5, 0.4538], ["N", 0.0, 0.8333, 0.4538], ["N", 1.0, 0.3333, 0.4538], ["Ga", 0.1667, 0.6667, 0.4138], ["Ga", 0.3333, 1.0, 0.4138], ["Ga", 0.1667, 0.1667, 0.4138], ["Ga", 0.3333, 0.5, 0.4138], ["Ga", 0.5, 0.8333, 0.4138], ["Ga", 0.5, 0.3333, 0.4138], ["Ga", 0.6667, 0.6667, 0.4138], ["Ga", 0.8333, 1.0, 0.4138], ["Ga", 0.6667, 0.1667, 0.4138], ["Ga", 0.8333, 0.5, 0.4138], ["Ga", 0.0, 0.8333, 0.4138], ["Ga", 1.0, 0.3333, 0.4138], ["N", 0.0, 0.5, 0.4008], ["N", 0.1667, 0.8333, 0.4008], ["N", 0.0, 0.0, 0.4008], ["N", 0.1667, 0.3333, 0.4008], ["N", 0.3333, 0.6667, 0.4008], ["N", 0.3333, 0.1667, 0.4008], ["N", 0.5, 0.5, 0.4008], ["N", 0.6667, 0.8333, 0.4008], ["N", 0.5, 0.0, 0.4008], ["N", 0.6667, 0.3333, 0.4008], ["N", 0.8333, 0.6667, 0.4008], ["N", 0.8333, 0.1667, 0.4008], ["Ga", 0.0, 0.5, 0.3608], ["Ga", 0.1667, 0.8333, 0.3608], ["Ga", 0.0, 0.0, 0.3608], ["Ga", 0.1667, 0.3333, 0.3608], ["Ga", 0.3333, 0.6667, 0.3608], ["Ga", 0.3333, 0.1667, 0.3608], ["Ga", 0.5, 0.5, 0.3608], ["Ga", 0.6667, 0.8333, 0.3608], ["Ga", 0.5, 0.0, 0.3608], ["Ga", 0.6667, 0.3333, 0.3608], ["Ga", 0.8333, 0.6667, 0.3608], ["Ga", 0.8333, 0.1667, 0.3608], ["N", 0.1667, 0.6667, 0.3477], ["N", 0.3333, 1.0, 0.3477], ["N", 0.1667, 0.1667, 0.3477], ["N", 0.3333, 0.5, 0.3477], ["N", 0.5, 0.8333, 0.3477], ["N", 0.5, 0.3333, 0.3477], ["N", 0.6667, 0.6667, 0.3477], ["N", 0.8333, 1.0, 0.3477], ["N", 0.6667, 0.1667, 0.3477], ["N", 0.8333, 0.5, 0.3477], ["N", 0.0, 0.8333, 0.3477], ["N", 1.0, 0.3333, 0.3477], ["H", 0.3333, 1.0, 0.3269], ["H", 0.1667, 0.1667, 0.3269], ["H", 0.3333, 0.5, 0.3269], ["H", 0.5, 0.8333, 0.3269], ["H", 0.6667, 0.6667, 0.3269], ["H", 0.6667, 0.1667, 0.3269], ["H", 0.8333, 0.5, 0.3269], ["H", 0.0, 0.8333, 0.3269], ["H", 1.0, 0.3333, 0.3269], ["Ga", 0.003, 0.5126, 0.9984], ["Ga", 0.1748, 0.8365, 0.0025], ["Ga", 0.0062, 0.0084, 0.0005], ["Ga", 0.1735, 0.3367, 0.9963], ["Ga", 0.3265, 0.6606, 0.9998], ["Ga", 0.3338, 0.1704, 0.0014], ["Ga", 0.5023, 0.5066, 0.9979], ["Ga", 0.6715, 0.8337, 0.9995], ["Ga", 0.5014, 0.0023, 0.0053], ["Ga", 0.6729, 0.3399, 0.0016], ["Ga", 0.8309, 0.6675, 0.0004], ["Ga", 0.834, 0.1693, 0.0009], ["N", 0.1674, 0.6661, 0.015], ["N", 0.3384, 0.0071, 0.0146], ["N", 0.1697, 0.1731, 0.0144], ["N", 0.3358, 0.4981, 0.0134], ["N", 0.5004, 0.8327, 0.0108], ["N", 0.5043, 0.3391, 0.0112], ["N", 0.666, 0.6684, 0.0141], ["N", 0.8347, 0.0023, 0.0127], ["N", 0.6664, 0.1709, 0.0145], ["N", 0.8351, 0.5035, 0.0143], ["N", 0.0023, 0.8365, 0.0116], ["N", 0.0041, 0.3399, 0.0096], ["Ga", 0.1664, 0.6653, 0.0537], ["Ga", 0.3332, 0.0011, 0.0543], ["Ga", 0.1669, 0.1685, 0.0534], ["Ga", 0.3335, 0.4985, 0.0526], ["Ga", 0.4997, 0.8311, 0.0529], ["Ga", 0.5007, 0.3352, 0.0525], ["Ga", 0.6659, 0.6659, 0.0532], ["Ga", 0.8335, 0.9999, 0.0529], ["Ga", 0.6675, 0.1684, 0.0543], ["Ga", 0.8345, 0.501, 0.0535], ["Ga", 0.9997, 0.8335, 0.0526], ["Ga", 0.0026, 0.3357, 0.0516], ["N", 0.0, 0.5, 0.0661], ["N", 0.1667, 0.8333, 0.0661], ["N", 0.0, 0.0, 0.0661], ["N", 0.1667, 0.3333, 0.0661], ["N", 0.3333, 0.6667, 0.0661], ["N", 0.3333, 0.1667, 0.0661], ["N", 0.5, 0.5, 0.0661], ["N", 0.6667, 0.8333, 0.0661], ["N", 0.5, 0.0, 0.0661], ["N", 0.6667, 0.3333, 0.0661], ["N", 0.8333, 0.6667, 0.0661], ["N", 0.8333, 0.1667, 0.0661], ["Ga", 0.0, 0.5, 0.1061], ["Ga", 0.1667, 0.8333, 0.1061], ["Ga", 0.0, 0.0, 0.1061], ["Ga", 0.1667, 0.3333, 0.1061], ["Ga", 0.3333, 0.6667, 0.1061], ["Ga", 0.3333, 0.1667, 0.1061], ["Ga", 0.5, 0.5, 0.1061], ["Ga", 0.6667, 0.8333, 0.1061], ["Ga", 0.5, 0.0, 0.1061], ["Ga", 0.6667, 0.3333, 0.1061], ["Ga", 0.8333, 0.6667, 0.1061], ["Ga", 0.8333, 0.1667, 0.1061], ["N", 0.1667, 0.6667, 0.1191], ["N", 0.3333, 1.0, 0.1191], ["N", 0.1667, 0.1667, 0.1191], ["N", 0.3333, 0.5, 0.1191], ["N", 0.5, 0.8333, 0.1191], ["N", 0.5, 0.3333, 0.1191], ["N", 0.6667, 0.6667, 0.1191], ["N", 0.8333, 1.0, 0.1191], ["N", 0.6667, 0.1667, 0.1191], ["N", 0.8333, 0.5, 0.1191], ["N", 0.0, 0.8333, 0.1191], ["N", 1.0, 0.3333, 0.1191], ["Ga", 0.1667, 0.6667, 0.1591], ["Ga", 0.3333, 1.0, 0.1591], ["Ga", 0.1667, 0.1667, 0.1591], ["Ga", 0.3333, 0.5, 0.1591], ["Ga", 0.5, 0.8333, 0.1591], ["Ga", 0.5, 0.3333, 0.1591], ["Ga", 0.6667, 0.6667, 0.1591], ["Ga", 0.8333, 1.0, 0.1591], ["Ga", 0.6667, 0.1667, 0.1591], ["Ga", 0.8333, 0.5, 0.1591], ["Ga", 0.0, 0.8333, 0.1591], ["Ga", 1.0, 0.3333, 0.1591], ["N", 0.0, 0.5, 0.1722], ["N", 0.1667, 0.8333, 0.1722], ["N", 0.0, 0.0, 0.1722], ["N", 0.1667, 0.3333, 0.1722], ["N", 0.3333, 0.6667, 0.1722], ["N", 0.3333, 0.1667, 0.1722], ["N", 0.5, 0.5, 0.1722], ["N", 0.6667, 0.8333, 0.1722], ["N", 0.5, 0.0, 0.1722], ["N", 0.6667, 0.3333, 0.1722], ["N", 0.8333, 0.6667, 0.1722], ["N", 0.8333, 0.1667, 0.1722], ["Ga", 0.0, 0.5, 0.2121], ["Ga", 0.1667, 0.8333, 0.2121], ["Ga", 0.0, 0.0, 0.2121], ["Ga", 0.1667, 0.3333, 0.2121], ["Ga", 0.3333, 0.6667, 0.2121], ["Ga", 0.3333, 0.1667, 0.2121], ["Ga", 0.5, 0.5, 0.2121], ["Ga", 0.6667, 0.8333, 0.2121], ["Ga", 0.5, 0.0, 0.2121], ["Ga", 0.6667, 0.3333, 0.2121], ["Ga", 0.8333, 0.6667, 0.2121], ["Ga", 0.8333, 0.1667, 0.2121], ["N", 0.1667, 0.6667, 0.2252], ["N", 0.3333, 1.0, 0.2252], ["N", 0.1667, 0.1667, 0.2252], ["N", 0.3333, 0.5, 0.2252], ["N", 0.5, 0.8333, 0.2252], ["N", 0.5, 0.3333, 0.2252], ["N", 0.6667, 0.6667, 0.2252], ["N", 0.8333, 1.0, 0.2252], ["N", 0.6667, 0.1667, 0.2252], ["N", 0.8333, 0.5, 0.2252], ["N", 0.0, 0.8333, 0.2252], ["N", 1.0, 0.3333, 0.2252], ["H", 0.3333, 1.0, 0.246], ["H", 0.1667, 0.1667, 0.246], ["H", 0.3333, 0.5, 0.246], ["H", 0.5, 0.8333, 0.246], ["H", 0.6667, 0.6667, 0.246], ["H", 0.6667, 0.1667, 0.246], ["H", 0.8333, 0.5, 0.246], ["H", 0.0, 0.8333, 0.246], ["H", 1.0, 0.3333, 0.246], ["N", 0.4586, 0.3343, 0.6407], ["O", 0.5148, 0.4487, 0.746], ["N", 0.6739, 0.5857, 0.6478], ["O", 0.8012, 0.717, 0.8697], ["P", 0.5132, 0.1125, 0.9063], ["O", 0.6239, 0.6593, 0.696], ["N", 0.6819, 0.6921, 0.9163], ["O", 0.3205, 0.397, 0.8699], ["N", 0.0848, 0.7222, 0.6944], ["O", 0.3766, 0.6093, 0.839], ["O", 0.7549, 0.1335, 0.9667], ["Si", 0.6057, 0.6802, 0.6641], ["Si", 0.2171, 0.584, 0.9013], ["O", 0.0907, 0.8604, 0.7374], ["P", 0.7667, 0.5286, 0.6688], ["N", 0.0513, 0.8385, 0.6486], ["P", 0.8332, 0.5278, 0.9483], ["Si", 0.4733, 0.9625, 0.6583], ["N", 0.1505, 0.1322, 0.8138], ["P", 0.1837, 0.1613, 0.9505], ["O", 0.3241, 0.5344, 0.7446], ["P", 0.574, 0.461, 0.6265], ["O", 0.6794, 0.0721, 0.8691], ["N", 0.7577, 0.4549, 0.747], ["P", 0.0867, 0.9391, 0.9141], ["O", 0.4432, 0.0868, 0.8133], ["O", 0.9178, 0.1554, 0.8884], ["O", 0.555, 0.9559, 0.6303], ["O", 0.2732, 0.582, 0.9659], ["O", 0.9461, 0.8865, 0.8332], ["O", 0.4423, 0.6077, 0.653], ["O", 0.8625, 0.0531, 0.8405], ["O", 0.7416, 0.9094, 0.714], ["O", 0.0497, 0.261, 0.7835], ["N", 0.172, 0.0992, 0.92], ["N", 0.2603, 0.7008, 0.8735], ["O", 0.3875, 0.7026, 0.607], ["P", 0.7828, 0.7956, 0.8951], ["Si", 0.9326, 0.3111, 0.8958], ["O", 0.1178, 0.5713, 0.8262], ["O", 0.4894, 0.4624, 0.8307], ["Si", 0.2687, 0.6732, 0.8397], ["O", 0.0303, 0.9054, 0.7852], ["O", 0.6698, 0.2434, 0.832], ["P", 0.6587, 0.6661, 0.9486], ["N", 0.6672, 0.4979, 0.7895], ["N", 0.5016, 0.5437, 0.9578], ["O", 0.7659, 0.4145, 0.653], ["N", 0.2051, 0.4388, 0.614], ["Si", 0.3138, 0.9314, 0.8087], ["Si", 0.1224, 0.729, 0.9477], ["N", 0.2172, 0.3234, 0.9564], ["O", 0.0566, 0.8333, 0.9378], ["N", 0.1395, 0.9916, 0.6926], ["O", 0.8252, 0.5265, 0.9186], ["Si", 0.7485, 0.7642, 0.7178], ["Si", 0.1459, 0.7331, 0.6632], ["P", 0.0772, 0.4541, 0.6306], ["P", 0.7377, 0.2224, 0.9444], ["P", 0.6022, 0.1351, 0.808], ["P", 0.1102, 0.0004, 0.662], ["Si", 0.1052, 0.8246, 0.7688], ["N", 0.908, 0.6314, 0.8318], ["O", 0.3119, 0.8449, 0.6586], ["O", 0.241, 0.8284, 0.9689], ["P", 0.0572, 0.8374, 0.7065], ["O", 0.4212, 0.1343, 0.6041], ["N", 0.8648, 0.2962, 0.9262], ["N", 0.8348, 0.0932, 0.619], ["O", 0.6713, 0.815, 0.606], ["O", 0.0188, 0.0704, 0.6556], ["P", 0.3471, 0.4558, 0.8427], ["O", 0.5579, 0.9598, 0.6852], ["O", 0.3425, 0.817, 0.8225], ["N", 0.6953, 0.8564, 0.6584], ["N", 0.574, 0.2314, 0.8849], ["N", 0.0458, 0.6675, 0.7804], ["P", 0.0797, 0.974, 0.8137], ["P", 0.8087, 0.0501, 0.8676], ["Si", 0.7064, 0.9614, 0.6858], ["O", 0.0383, 0.0652, 0.9643], ["O", 0.136, 0.8828, 0.8897], ["O", 0.1664, 0.8469, 0.6045], ["Si", 0.3965, 0.4743, 0.7623], ["O", 0.631, 0.0212, 0.8053], ["Si", 0.9288, 0.1524, 0.6492], ["O", 0.9613, 0.4185, 0.6084], ["O", 0.3054, 0.3235, 0.7791], ["N", 0.768, 0.6183, 0.9628], ["O", 0.8279, 0.1146, 0.6757], ["Si", 0.6911, 0.2291, 0.8643], ["O", 0.4818, 0.1118, 0.6559], ["O", 0.6966, 0.8079, 0.9625], ["O", 0.2721, 0.9161, 0.7768], ["O", 0.9054, 0.6906, 0.607], ["O", 0.8528, 0.3394, 0.8708], ["N", 0.735, 0.6939, 0.7479], ["Si", 0.3323, 0.4998, 0.9474], ["O", 0.7356, 0.8963, 0.8828], ["Si", 0.3722, 0.5699, 0.6229], ["N", 0.3968, 0.9666, 0.8998], ["Si", 0.9922, 0.578, 0.8095], ["O", 0.4886, 0.5251, 0.608], ["P", 0.5914, 0.5591, 0.8076], ["O", 0.7049, 0.6938, 0.8234], ["N", 0.1825, 0.697, 0.9192], ["Si", 0.7489, 0.3974, 0.7795], ["O", 0.1809, 0.9255, 0.8256], ["O", 0.8758, 0.4222, 0.799], ["N", 0.9858, 0.5841, 0.9631], ["O", 0.663, 0.452, 0.6031], ["O", 0.0191, 0.3225, 0.6501], ["P", 0.0292, 0.8308, 0.6163], ["P", 0.1677, 0.2645, 0.7974], ["O", 0.2382, 0.0931, 0.6435], ["Si", 0.6901, 0.9306, 0.6277], ["N", 0.5779, 0.1328, 0.9358], ["P", 0.6759, 0.5358, 0.754], ["O", 0.3313, 0.5533, 0.9165], ["O", 0.6368, 0.2309, 0.7823], ["O", 0.2287, 0.3828, 0.8212], ["O", 0.0073, 0.9518, 0.607], ["N", 0.1199, 0.5932, 0.6452], ["O", 0.5008, 0.5905, 0.7885], ["O", 0.7383, 0.3631, 0.9625], ["Si", 0.4047, 0.1684, 0.6364], ["O", 0.8972, 0.7959, 0.7038], ["P", 0.8497, 0.7241, 0.8384], ["O", 0.3014, 0.1439, 0.9644], ["Si", 0.2508, 0.8229, 0.894], ["O", 0.0917, 0.4318, 0.8937], ["O", 0.9349, 0.9041, 0.9043]]}, "structure_after_r2scan": {"lattice_angstrom": [[9.567, 5.524, 0.0], [-9.567, 5.524, 0.0], [0.0, 0.0, 48.972]], "sites_fractional": [["Ga", 0.9951, 0.489, 0.5733], ["Ga", 0.1653, 0.8281, 0.5683], ["Ga", 0.0014, 0.9971, 0.5715], ["Ga", 0.1719, 0.3472, 0.5772], ["Ga", 0.3371, 0.6719, 0.5715], ["Ga", 0.3362, 0.1606, 0.5736], ["Ga", 0.5007, 0.5003, 0.5695], ["Ga", 0.6678, 0.8307, 0.5705], ["Ga", 0.4981, 0.003, 0.5712], ["Ga", 0.6629, 0.3403, 0.574], ["Ga", 0.8363, 0.6648, 0.5718], ["Ga", 0.8385, 0.1581, 0.5814], ["N", 0.1629, 0.6574, 0.5596], ["N", 0.3328, 0.9959, 0.5578], ["N", 0.1718, 0.1729, 0.5631], ["N", 0.3345, 0.5025, 0.5589], ["N", 0.5034, 0.8406, 0.5587], ["N", 0.4954, 0.3297, 0.5587], ["N", 0.6699, 0.6641, 0.5587], ["N", 0.8359, 0.0013, 0.5602], ["N", 0.6717, 0.1708, 0.565], ["N", 0.8343, 0.4967, 0.5597], ["N", 0.9999, 0.8319, 0.5569], ["N", 0.9978, 0.3218, 0.5615], ["Ga", 0.1655, 0.664, 0.5197], ["Ga", 0.3336, 0.0002, 0.5187], ["Ga", 0.1683, 0.1692, 0.5215], ["Ga", 0.332, 0.4991, 0.5197], ["Ga", 0.5002, 0.8343, 0.5193], ["Ga", 0.4994, 0.3324, 0.5195], ["Ga", 0.6678, 0.6665, 0.5192], ["Ga", 0.8344, 0.0019, 0.5206], ["Ga", 0.6696, 0.1683, 0.5215], ["Ga", 0.8341, 0.4999, 0.5201], ["Ga", 0.9992, 0.8333, 0.5185], ["Ga", 0.9996, 0.33, 0.5215], ["N", 0.0, 0.5, 0.5068], ["N", 0.1667, 0.8333, 0.5068], ["N", 0.0, 0.0, 0.5068], ["N", 0.1667, 0.3333, 0.5068], ["N", 0.3333, 0.6667, 0.5068], ["N", 0.3333, 0.1667, 0.5068], ["N", 0.5, 0.5, 0.5068], ["N", 0.6667, 0.8333, 0.5068], ["N", 0.5, 0.0, 0.5068], ["N", 0.6667, 0.3333, 0.5068], ["N", 0.8333, 0.6667, 0.5068], ["N", 0.8333, 0.1667, 0.5068], ["Ga", 0.0, 0.5, 0.4669], ["Ga", 0.1667, 0.8333, 0.4669], ["Ga", 0.0, 0.0, 0.4669], ["Ga", 0.1667, 0.3333, 0.4669], ["Ga", 0.3333, 0.6667, 0.4669], ["Ga", 0.3333, 0.1667, 0.4669], ["Ga", 0.5, 0.5, 0.4669], ["Ga", 0.6667, 0.8333, 0.4669], ["Ga", 0.5, 0.0, 0.4669], ["Ga", 0.6667, 0.3333, 0.4669], ["Ga", 0.8333, 0.6667, 0.4669], ["Ga", 0.8333, 0.1667, 0.4669], ["N", 0.1667, 0.6667, 0.4538], ["N", 0.3333, 1.0, 0.4538], ["N", 0.1667, 0.1667, 0.4538], ["N", 0.3333, 0.5, 0.4538], ["N", 0.5, 0.8333, 0.4538], ["N", 0.5, 0.3333, 0.4538], ["N", 0.6667, 0.6667, 0.4538], ["N", 0.8333, 1.0, 0.4538], ["N", 0.6667, 0.1667, 0.4538], ["N", 0.8333, 0.5, 0.4538], ["N", 0.0, 0.8333, 0.4538], ["N", 1.0, 0.3333, 0.4538], ["Ga", 0.1667, 0.6667, 0.4138], ["Ga", 0.3333, 1.0, 0.4138], ["Ga", 0.1667, 0.1667, 0.4138], ["Ga", 0.3333, 0.5, 0.4138], ["Ga", 0.5, 0.8333, 0.4138], ["Ga", 0.5, 0.3333, 0.4138], ["Ga", 0.6667, 0.6667, 0.4138], ["Ga", 0.8333, 1.0, 0.4138], ["Ga", 0.6667, 0.1667, 0.4138], ["Ga", 0.8333, 0.5, 0.4138], ["Ga", 0.0, 0.8333, 0.4138], ["Ga", 1.0, 0.3333, 0.4138], ["N", 0.0, 0.5, 0.4008], ["N", 0.1667, 0.8333, 0.4008], ["N", 0.0, 0.0, 0.4008], ["N", 0.1667, 0.3333, 0.4008], ["N", 0.3333, 0.6667, 0.4008], ["N", 0.3333, 0.1667, 0.4008], ["N", 0.5, 0.5, 0.4008], ["N", 0.6667, 0.8333, 0.4008], ["N", 0.5, 0.0, 0.4008], ["N", 0.6667, 0.3333, 0.4008], ["N", 0.8333, 0.6667, 0.4008], ["N", 0.8333, 0.1667, 0.4008], ["Ga", 0.0, 0.5, 0.3608], ["Ga", 0.1667, 0.8333, 0.3608], ["Ga", 0.0, 0.0, 0.3608], ["Ga", 0.1667, 0.3333, 0.3608], ["Ga", 0.3333, 0.6667, 0.3608], ["Ga", 0.3333, 0.1667, 0.3608], ["Ga", 0.5, 0.5, 0.3608], ["Ga", 0.6667, 0.8333, 0.3608], ["Ga", 0.5, 0.0, 0.3608], ["Ga", 0.6667, 0.3333, 0.3608], ["Ga", 0.8333, 0.6667, 0.3608], ["Ga", 0.8333, 0.1667, 0.3608], ["N", 0.1667, 0.6667, 0.3477], ["N", 0.3333, 1.0, 0.3477], ["N", 0.1667, 0.1667, 0.3477], ["N", 0.3333, 0.5, 0.3477], ["N", 0.5, 0.8333, 0.3477], ["N", 0.5, 0.3333, 0.3477], ["N", 0.6667, 0.6667, 0.3477], ["N", 0.8333, 1.0, 0.3477], ["N", 0.6667, 0.1667, 0.3477], ["N", 0.8333, 0.5, 0.3477], ["N", 0.0, 0.8333, 0.3477], ["N", 1.0, 0.3333, 0.3477], ["H", 0.3333, 1.0, 0.3269], ["H", 0.1667, 0.1667, 0.3269], ["H", 0.3333, 0.5, 0.3269], ["H", 0.5, 0.8333, 0.3269], ["H", 0.6667, 0.6667, 0.3269], ["H", 0.6667, 0.1667, 0.3269], ["H", 0.8333, 0.5, 0.3269], ["H", 0.0, 0.8333, 0.3269], ["H", 1.0, 0.3333, 0.3269], ["Ga", 0.0007, 0.5124, 0.9987], ["Ga", 0.1719, 0.8353, 0.002], ["Ga", 0.0033, 0.007, 0.0009], ["Ga", 0.1709, 0.3358, 0.9966], ["Ga", 0.3233, 0.6592, 0.9998], ["Ga", 0.3305, 0.1691, 0.0011], ["Ga", 0.4986, 0.5061, 0.9979], ["Ga", 0.669, 0.8327, 0.9999], ["Ga", 0.4983, 0.002, 0.0028], ["Ga", 0.6709, 0.3386, 0.0011], ["Ga", 0.8267, 0.6649, 0.0003], ["Ga", 0.8335, 0.1692, 0.0015], ["N", 0.1655, 0.6662, 0.0151], ["N", 0.3362, 0.0059, 0.0141], ["N", 0.1674, 0.1722, 0.0146], ["N", 0.3334, 0.4974, 0.0138], ["N", 0.4977, 0.8326, 0.0106], ["N", 0.502, 0.338, 0.011], ["N", 0.6631, 0.6671, 0.0144], ["N", 0.8324, 0.0013, 0.0131], ["N", 0.6636, 0.1689, 0.0139], ["N", 0.8321, 0.502, 0.0146], ["N", 0.9994, 0.8347, 0.0116], ["N", 0.0029, 0.3404, 0.0104], ["Ga", 0.1662, 0.6654, 0.0537], ["Ga", 0.3334, 0.0011, 0.0538], ["Ga", 0.1668, 0.1685, 0.0534], ["Ga", 0.3332, 0.4984, 0.0526], ["Ga", 0.4993, 0.8317, 0.0525], ["Ga", 0.5005, 0.3352, 0.0521], ["Ga", 0.6656, 0.6657, 0.0533], ["Ga", 0.8333, 0.9997, 0.053], ["Ga", 0.6665, 0.1677, 0.0537], ["Ga", 0.834, 0.5007, 0.0535], ["Ga", 0.9992, 0.8331, 0.0525], ["Ga", 0.0027, 0.336, 0.0517], ["N", 0.0, 0.5, 0.0661], ["N", 0.1667, 0.8333, 0.0661], ["N", 0.0, 0.0, 0.0661], ["N", 0.1667, 0.3333, 0.0661], ["N", 0.3333, 0.6667, 0.0661], ["N", 0.3333, 0.1667, 0.0661], ["N", 0.5, 0.5, 0.0661], ["N", 0.6667, 0.8333, 0.0661], ["N", 0.5, 0.0, 0.0661], ["N", 0.6667, 0.3333, 0.0661], ["N", 0.8333, 0.6667, 0.0661], ["N", 0.8333, 0.1667, 0.0661], ["Ga", 0.0, 0.5, 0.1061], ["Ga", 0.1667, 0.8333, 0.1061], ["Ga", 0.0, 0.0, 0.1061], ["Ga", 0.1667, 0.3333, 0.1061], ["Ga", 0.3333, 0.6667, 0.1061], ["Ga", 0.3333, 0.1667, 0.1061], ["Ga", 0.5, 0.5, 0.1061], ["Ga", 0.6667, 0.8333, 0.1061], ["Ga", 0.5, 0.0, 0.1061], ["Ga", 0.6667, 0.3333, 0.1061], ["Ga", 0.8333, 0.6667, 0.1061], ["Ga", 0.8333, 0.1667, 0.1061], ["N", 0.1667, 0.6667, 0.1191], ["N", 0.3333, 1.0, 0.1191], ["N", 0.1667, 0.1667, 0.1191], ["N", 0.3333, 0.5, 0.1191], ["N", 0.5, 0.8333, 0.1191], ["N", 0.5, 0.3333, 0.1191], ["N", 0.6667, 0.6667, 0.1191], ["N", 0.8333, 1.0, 0.1191], ["N", 0.6667, 0.1667, 0.1191], ["N", 0.8333, 0.5, 0.1191], ["N", 0.0, 0.8333, 0.1191], ["N", 1.0, 0.3333, 0.1191], ["Ga", 0.1667, 0.6667, 0.1591], ["Ga", 0.3333, 1.0, 0.1591], ["Ga", 0.1667, 0.1667, 0.1591], ["Ga", 0.3333, 0.5, 0.1591], ["Ga", 0.5, 0.8333, 0.1591], ["Ga", 0.5, 0.3333, 0.1591], ["Ga", 0.6667, 0.6667, 0.1591], ["Ga", 0.8333, 1.0, 0.1591], ["Ga", 0.6667, 0.1667, 0.1591], ["Ga", 0.8333, 0.5, 0.1591], ["Ga", 0.0, 0.8333, 0.1591], ["Ga", 1.0, 0.3333, 0.1591], ["N", 0.0, 0.5, 0.1722], ["N", 0.1667, 0.8333, 0.1722], ["N", 0.0, 0.0, 0.1722], ["N", 0.1667, 0.3333, 0.1722], ["N", 0.3333, 0.6667, 0.1722], ["N", 0.3333, 0.1667, 0.1722], ["N", 0.5, 0.5, 0.1722], ["N", 0.6667, 0.8333, 0.1722], ["N", 0.5, 0.0, 0.1722], ["N", 0.6667, 0.3333, 0.1722], ["N", 0.8333, 0.6667, 0.1722], ["N", 0.8333, 0.1667, 0.1722], ["Ga", 0.0, 0.5, 0.2121], ["Ga", 0.1667, 0.8333, 0.2121], ["Ga", 0.0, 0.0, 0.2121], ["Ga", 0.1667, 0.3333, 0.2121], ["Ga", 0.3333, 0.6667, 0.2121], ["Ga", 0.3333, 0.1667, 0.2121], ["Ga", 0.5, 0.5, 0.2121], ["Ga", 0.6667, 0.8333, 0.2121], ["Ga", 0.5, 0.0, 0.2121], ["Ga", 0.6667, 0.3333, 0.2121], ["Ga", 0.8333, 0.6667, 0.2121], ["Ga", 0.8333, 0.1667, 0.2121], ["N", 0.1667, 0.6667, 0.2252], ["N", 0.3333, 1.0, 0.2252], ["N", 0.1667, 0.1667, 0.2252], ["N", 0.3333, 0.5, 0.2252], ["N", 0.5, 0.8333, 0.2252], ["N", 0.5, 0.3333, 0.2252], ["N", 0.6667, 0.6667, 0.2252], ["N", 0.8333, 1.0, 0.2252], ["N", 0.6667, 0.1667, 0.2252], ["N", 0.8333, 0.5, 0.2252], ["N", 0.0, 0.8333, 0.2252], ["N", 1.0, 0.3333, 0.2252], ["H", 0.3333, 1.0, 0.246], ["H", 0.1667, 0.1667, 0.246], ["H", 0.3333, 0.5, 0.246], ["H", 0.5, 0.8333, 0.246], ["H", 0.6667, 0.6667, 0.246], ["H", 0.6667, 0.1667, 0.246], ["H", 0.8333, 0.5, 0.246], ["H", 0.0, 0.8333, 0.246], ["H", 1.0, 0.3333, 0.246], ["N", 0.4508, 0.3336, 0.6426], ["O", 0.5072, 0.4428, 0.7475], ["N", 0.667, 0.5816, 0.6482], ["O", 0.7825, 0.7124, 0.8705], ["P", 0.5009, 0.0956, 0.9113], ["O", 0.6062, 0.6497, 0.6966], ["N", 0.6716, 0.6882, 0.9172], ["O", 0.3195, 0.3911, 0.8723], ["N", 0.0763, 0.7164, 0.695], ["O", 0.3562, 0.5908, 0.8396], ["O", 0.7805, 0.1482, 0.9662], ["Si", 0.5964, 0.6746, 0.6643], ["Si", 0.1986, 0.5746, 0.9005], ["O", 0.0503, 0.8305, 0.7384], ["P", 0.7685, 0.528, 0.667], ["N", 0.0469, 0.8363, 0.6493], ["P", 0.8264, 0.5257, 0.9486], ["Si", 0.4662, 0.9605, 0.6589], ["N", 0.1473, 0.1109, 0.8143], ["P", 0.1752, 0.1563, 0.9505], ["O", 0.3056, 0.5161, 0.7464], ["P", 0.5645, 0.456, 0.6269], ["O", 0.656, 0.0591, 0.8678], ["N", 0.7578, 0.4599, 0.75], ["P", 0.077, 0.9353, 0.9138], ["O", 0.4115, 0.0651, 0.8077], ["O", 0.9023, 0.1519, 0.8834], ["O", 0.5467, 0.9509, 0.6311], ["O", 0.261, 0.574, 0.9668], ["O", 0.9405, 0.8772, 0.8354], ["O", 0.4344, 0.6042, 0.6532], ["O", 0.8219, 0.0112, 0.8391], ["O", 0.7303, 0.9025, 0.7145], ["O", 0.04, 0.2404, 0.7858], ["N", 0.1614, 0.0952, 0.9202], ["N", 0.2539, 0.6992, 0.8737], ["O", 0.3794, 0.6984, 0.6073], ["P", 0.7699, 0.7931, 0.8958], ["Si", 0.914, 0.3052, 0.8919], ["O", 0.1036, 0.5673, 0.827], ["O", 0.4797, 0.4559, 0.8319], ["Si", 0.2572, 0.6639, 0.8401], ["O", 0.007, 0.8788, 0.7866], ["O", 0.6128, 0.224, 0.834], ["P", 0.6496, 0.6624, 0.949], ["N", 0.6568, 0.4968, 0.7909], ["N", 0.4912, 0.5433, 0.9584], ["O", 0.7584, 0.4058, 0.6527], ["N", 0.1977, 0.4338, 0.6147], ["Si", 0.2936, 0.9035, 0.8067], ["Si", 0.1131, 0.7255, 0.9474], ["N", 0.2099, 0.3188, 0.9571], ["O", 0.0496, 0.8323, 0.9379], ["N", 0.1195, 0.9784, 0.6948], ["O", 0.8223, 0.5272, 0.9188], ["Si", 0.7316, 0.7553, 0.7175], ["Si", 0.1391, 0.7288, 0.6635], ["P", 0.0701, 0.4492, 0.6312], ["P", 0.7381, 0.2195, 0.9443], ["P", 0.5745, 0.1282, 0.8077], ["P", 0.0993, 0.9943, 0.6636], ["Si", 0.0682, 0.7899, 0.7689], ["N", 0.887, 0.6181, 0.8342], ["O", 0.3042, 0.8428, 0.6601], ["O", 0.2346, 0.8234, 0.9684], ["P", 0.0337, 0.8218, 0.7069], ["O", 0.4031, 0.13, 0.6059], ["N", 0.849, 0.2875, 0.9226], ["N", 0.8272, 0.0884, 0.6198], ["O", 0.6637, 0.8108, 0.6066], ["O", 0.0067, 0.0617, 0.6572], ["P", 0.3345, 0.4412, 0.8446], ["O", 0.5495, 0.9563, 0.686], ["O", 0.3379, 0.8034, 0.8217], ["N", 0.6875, 0.8516, 0.6592], ["N", 0.5591, 0.2133, 0.8899], ["N", 0.0001, 0.6282, 0.7802], ["P", 0.0677, 0.9525, 0.8143], ["P", 0.7831, 0.0347, 0.8659], ["Si", 0.6974, 0.9573, 0.6864], ["O", 0.0317, 0.0612, 0.9649], ["O", 0.1281, 0.8805, 0.8896], ["O", 0.1575, 0.8335, 0.6054], ["Si", 0.3822, 0.4605, 0.7639], ["O", 0.6197, 0.0258, 0.8064], ["Si", 0.92, 0.1474, 0.6499], ["O", 0.9568, 0.4189, 0.6089], ["O", 0.3001, 0.3136, 0.7818], ["N", 0.7555, 0.6101, 0.9634], ["O", 0.8198, 0.1104, 0.6765], ["Si", 0.6603, 0.2131, 0.865], ["O", 0.4754, 0.1099, 0.6567], ["O", 0.6913, 0.804, 0.9634], ["O", 0.2354, 0.8656, 0.7759], ["O", 0.8948, 0.6942, 0.6079], ["O", 0.8246, 0.3283, 0.868], ["N", 0.7234, 0.6902, 0.7484], ["Si", 0.3201, 0.4942, 0.9474], ["O", 0.7189, 0.8937, 0.8856], ["Si", 0.3642, 0.5655, 0.6231], ["N", 0.3784, 0.9498, 0.9075], ["Si", 0.9673, 0.5604, 0.8123], ["O", 0.4794, 0.5187, 0.6083], ["P", 0.5778, 0.5552, 0.8089], ["O", 0.6917, 0.6917, 0.8242], ["N", 0.1603, 0.6833, 0.9186], ["Si", 0.7372, 0.3945, 0.7827], ["O", 0.1629, 0.8939, 0.8251], ["O", 0.8483, 0.4002, 0.8045], ["N", 0.9781, 0.5846, 0.964], ["O", 0.6538, 0.4446, 0.604], ["O", 0.0115, 0.3171, 0.6504], ["P", 0.0255, 0.8298, 0.6168], ["P", 0.1591, 0.2448, 0.7992], ["O", 0.233, 0.094, 0.648], ["Si", 0.682, 0.9259, 0.6283], ["N", 0.5725, 0.1189, 0.9408], ["P", 0.6655, 0.5346, 0.7558], ["O", 0.309, 0.5422, 0.9167], ["O", 0.6158, 0.2311, 0.783], ["O", 0.2124, 0.3558, 0.8246], ["O", 0.016, 0.9582, 0.6077], ["N", 0.1121, 0.5856, 0.6469], ["O", 0.4863, 0.583, 0.7895], ["O", 0.7372, 0.3611, 0.9624], ["Si", 0.3959, 0.1676, 0.6381], ["O", 0.8752, 0.7766, 0.7027], ["P", 0.834, 0.7167, 0.8398], ["O", 0.2936, 0.14, 0.9645], ["Si", 0.2389, 0.8158, 0.8948], ["O", 0.0742, 0.427, 0.8898], ["O", 0.924, 0.8993, 0.9046]]}, "definitions": "The barrier for holes is the channel's valence edge less the insulator's, and that for electrons is the insulator's conduction edge less the channel's. By our own rule, the glass's valence edge passes over one filled level for every 20 anions, which in oxides usually puts it 0.2 to 0.7 eV under the highest, and with nitrogen can put it further. Its conduction edge passes over up to as many empty levels that are spread over fewer than ten atoms.", "notes_on_the_results": {"why_null": "Most of this design's stacks have no gap, so charge can cross their interfaces and pin the line-up. The mean barriers are left null, as are those of each stack with no gap."}, "run_times": ["r²SCAN and HSE06 on the channel's crystal (4 atoms): 11 s on 16 vCPUs (Intel Xeon).", "melt, quench and vibrations of the glass with PET-MAD, 6 runs (118 atoms): 1,378 to 2,872 s each on 4 vCPUs (AMD EPYC, Intel Xeon).", "r²SCAN relaxation of the glass in the DFT code, 5 runs (118 atoms): 249 to 3,296 s each on 16 vCPUs (Intel Xeon).", "levels of the glass in the DFT code, once with HSE06 and twice with dielectric-dependent PBE0, 5 runs (118 atoms): 300 to 547 s each on 16 vCPUs (Intel Xeon).", "r²SCAN relaxation of the glass in the DFT code, with no result: 556 s on 16 vCPUs (Intel Xeon).", "melt and quench of the insulator on the channel with PET-MAD, 10 runs (300 atoms): 819 to 1,888 s each on 16 vCPUs (AMD EPYC, Intel Xeon).", "r²SCAN relaxation of the stack in the DFT code, 10 runs (390 atoms): 415 to 1,320 s each on 16 vCPUs (Intel Xeon)."]}